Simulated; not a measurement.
{"conductor": "Al3Sc (L12)", "grain_boundary": "asymmetric 35.4° boundary (1 -4 1)/(-11 -4 5) (Σ27)", "guest": "Al in place of Sc", "series": ["Al in place of Sc at the asymmetric 35.4° boundary (1 -4 1)/(-11 -4 5) (Σ27) of Al3Sc (L12)", "0.94 guests per nm² at the asymmetric 35.4° boundary (1 -4 1)/(-11 -4 5) (Σ27) of Al3Sc (L12)"], "method_of_the_energies": "Plane-wave PAW DFT in our DFT code, at 0 K, without vibrations or spin–orbit coupling. The periodic cell has 388 atoms, and two boundaries about 16 Å apart, which an inversion makes alike. r²SCAN relaxed its atoms (to 0.015 eV/Å, on a coarser mesh, and without the program's test for saddles) and its third vector. The energies are single points on a mesh of 10 k-points in the whole zone, in a single layer along the normal, with a Gaussian smearing of 0.15 eV extrapolated to none, and with the search for lower electronic states on. Those in PBEsol and RPBE are on r²SCAN's structures, scaled evenly to each method's own bulk volume. The plane waves fade out smoothly around 450 eV in r²SCAN, 450 eV in PBEsol and 450 eV in RPBE. The segregation energy is the mean cost of moving a guest to the boundary from the perfect crystal, so a negative one favours the boundary. In the perfect crystal the guest is the same antisite, which needn't be the way in which the crystal takes up that excess. That cell is fixed, and has 144 sites and 56 k-points. Any of the host's formula units that are gained or lost count at the bulk's energy. The clean boundary has the same cutoffs and k-points.", "method_of_the_resistance": "Landauer transmission at zero bias between two semi-infinite perfect crystals, from plane-wave PAW DFT in our DFT code, in r²SCAN, PBEsol and LAK (the meta-GGA of Lebeda, Aschebrock and Kümmel), all on one structure. The junction's potential comes from a slab of 570 atoms, with about 15 Å or more of each crystal, k-points that span 38 Å or more, a Gaussian smearing of 0.1 eV and no search for lower electronic states. Each crystal's potential comes from a bulk run of its own. The plane waves fade out smoothly around 330 eV in r²SCAN, 300 eV in PBEsol and 570 eV in LAK. The conductance per area, G, is averaged over the electrons' energies at 300 K, with the atoms at rest, and is summed over 26 inequivalent k-points in r²SCAN, on a fixed mesh of 8×6. With G₁ and G₂ the perfect crystals' ballistic conductances, the specific resistance is 1/G − (1/G₁ + 1/G₂)/2, a formula that takes the arriving electrons' directions to be randomised. 1 fΩ m² is 10⁻¹⁵ Ω m². The junction is one boundary of the periodic cell, cut midway to the next on each side, and not relaxed again. The program's second, refined self-consistent run was left out.", "structure_found_by": "The clean boundary is the lowest that r²SCAN relaxed after a search on learned potentials. Each of its repeats was given 2 guests. 4 independent searches, and one more from their best, made 8,146 trials on the learned NEP89 and PET-MAD-XS, many with annealing, that varied the guests' places and the host's atoms. The learned PET-MAD ranked the best, and another learned potential annealed the lowest again. r²SCAN relaxed 18 candidates, and this is the lowest that ended soundly, as the relaxation's mesh ranked them. No larger repeat was tried, and the search kept the boundary to a layer about 10 Å thick. The host could rebuild, so the added resistance includes any change of the host's own form, and the segregation energy any gain that the clean boundary's search had missed. A guest here is one more Al atom and one Sc atom fewer, on no fixed site.", "tests": "For three lone O and C atoms at such boundaries in Ru and Cu, finer meshes at the boundary changed the segregation energy by at most 0.025 eV (2.5%). A finer sum over k-points, with 15 Å of each crystal in place of 11, changed the added resistance by at most 3% of itself. Thicker grains weren't tested with a guest. Without one, grains about 1.7 times as thick changed the resistance by 7% in MoSi2, by 4% in Cu and by under 2% in seven other conductors. On 15 ordered grain boundaries in 11 conductors, 25 Å of each crystal in the slab changed the resistance by at most 0.5%. As a second code, SIESTA with TBtrans repeated 21 of our smaller general boundaries and faults in PBEsol, on the same structures and by the same formula. Of those, 9 had guests, and all were drawn at random. Our DFT code's whole resistance differed from SIESTA's by a median 0.9%, and by at most 19%.", "lab_check": "We found no usable measurement of what a known amount of an impurity adds to a boundary's resistance. On elemental metals' clean boundaries this method missed its lab check, as in earlier studies, since real polycrystals resisted up to several times as much. These energies haven't been compared with measurements.", "geometry": {"chosen": "At random, from the boundaries with unlike planes on the two sides that fit a small periodic cell, are turned by over 15° and lie over 10° from a symmetric one, leaving out those near Σ3 to Σ11. It stands for a general boundary, but isn't a draw from a real film's.", "lower grain": {"plane": "(1 -4 1)", "along_x": "[-1 -1 -3]"}, "upper grain": {"plane": "(-11 -4 5)", "along_x": "[-1 -1 -3]"}, "disorientation_deg": 35.4, "that_smallest_equivalent_rotation's_axis_from_the_boundary's_normal_deg": 18, "sigma": 27, "largest_strain_of_either_grain_in_the_plane_percent": 0.0, "r²SCAN_lattice_constants_A": [4.087, 4.087, 4.087]}, "doubts": ["The added resistance includes any change of the host's own form, which wasn't told apart from the guests' effect."], "guests_per_nm2": 0.94, "Al_atoms_beyond_the_formula's_per_nm2": 3.8, "segregation_energy_eV": {"r²SCAN": -1.76, "PBEsol": -1.75, "RPBE": -1.53}, "resistance": {"r²SCAN": {"specific_resistance_fOhm_m2": 1.64, "conductance_per_fOhm_m2": 0.295, "perfect_crystal's_ballistic_conductance_per_fOhm_m2": {"lower grain": 0.577, "upper grain": 0.565}, "percent_of_channels_reflected": {"lower grain": 48.9, "upper grain": 47.7}, "percent_that_must_reflect_for_want_of_a_channel_at_the_same_wavevector_of_this_cell": {"lower grain": 6.0, "upper grain": 4.0}, "change_in_the_resistance_on_every_other_k_point_percent": 1.5}, "PBEsol": {"specific_resistance_fOhm_m2": 1.62, "conductance_per_fOhm_m2": 0.2971, "perfect_crystal's_ballistic_conductance_per_fOhm_m2": {"lower grain": 0.579, "upper grain": 0.568}, "percent_of_channels_reflected": {"lower grain": 48.7, "upper grain": 47.7}, "percent_that_must_reflect_for_want_of_a_channel_at_the_same_wavevector_of_this_cell": {"lower grain": 6.0, "upper grain": 4.0}, "change_in_the_resistance_on_every_other_k_point_percent": 1.0}, "LAK": {"specific_resistance_fOhm_m2": 1.65, "conductance_per_fOhm_m2": 0.2933, "perfect_crystal's_ballistic_conductance_per_fOhm_m2": {"lower grain": 0.576, "upper grain": 0.563}, "percent_of_channels_reflected": {"lower grain": 49.1, "upper grain": 47.9}, "percent_that_must_reflect_for_want_of_a_channel_at_the_same_wavevector_of_this_cell": {"lower grain": 6.0, "upper grain": 4.0}, "change_in_the_resistance_on_every_other_k_point_percent": 1.5}}, "its_range_across_methods_as_percent_of_their_mean": 1.9, "resistivity_that_one_such_boundary_across_a_line_every_10_nm_would_add_uOhm_cm": {"r²SCAN": 16.4, "PBEsol": 16.2, "LAK": 16.5}, "the_clean_boundary": {"r²SCAN_energy_J_m2": 1.17, "specific_resistance_fOhm_m2": {"r²SCAN": 1.77, "PBEsol": 1.74, "LAK": 1.78}}, "added_resistance": {"fOhm_m2": {"r²SCAN": -0.129, "PBEsol": -0.122, "LAK": -0.129}, "as_percent_of_the_clean": {"r²SCAN": -7.3, "PBEsol": -7.0, "LAK": -7.3}, "agreement": "Every method has the resistance fall.", "fOhm_m2_on_every_other_k_point": {"r²SCAN": -0.103, "PBEsol": -0.104, "LAK": -0.098}}, "the_boundary": {"about": "In r²SCAN, against the perfect crystal with as many atoms, so that the excess volume and the changes in pairs include the change of composition. An atom is disturbed if its dozen or so nearest neighbours lie, as a root mean square, over 0.29 Å from their places on either side, where one of the wrong element counts as missing. A guest's neighbours reach to 1.25 times its shortest bond to another element, allowing for the atoms' sizes.", "the_guest_in_the_bulk": {"sort": "in an atom's place", "neighbours_A": [["Al", 2.84], ["Al", 2.84], ["Al", 2.84], ["Al", 2.84], ["Al", 2.84], ["Al", 2.84], ["Al", 2.84], ["Al", 2.84], ["Al", 2.84], ["Al", 2.84], ["Al", 2.84], ["Al", 2.84], ["Sc", 4.11], ["Sc", 4.11], ["Sc", 4.11], ["Sc", 4.11], ["Sc", 4.11], ["Sc", 4.11]], "Voronoi_volume_A3": 16.2}, "with_the_guests": {"repeat's_area_A2": 212.6, "excess_volume_A3_per_A2": 0.42, "disturbed_atoms_per_nm2": 31.0, "thickness_of_their_layer_A": 6.9, "change_in_pairs_within_3.49_A_per_nm2": {"Al–Al": -0.9, "Al–Sc": -16.9, "Sc–Sc": 0.5}, "shortest_distances_A": {"Al–Al": {"here": 2.49, "in_the_bulk": 2.89}, "Al–Sc": {"here": 2.71, "in_the_bulk": 2.89}, "Sc–Sc": {"here": 3.42, "in_the_bulk": 4.09}}, "roomiest_hole's_distance_to_its_atoms_A": {"here": 2.37, "in_the_bulk": 2.04}}, "clean": {"repeat's_area_A2": 212.6, "excess_volume_A3_per_A2": 0.44, "disturbed_atoms_per_nm2": 32.5, "thickness_of_their_layer_A": 7.0, "change_in_pairs_within_3.49_A_per_nm2": {"Al–Al": -8.9, "Al–Sc": -9.4, "Sc–Sc": 3.3}, "shortest_distances_A": {"Al–Al": {"here": 2.54, "in_the_bulk": 2.89}, "Al–Sc": {"here": 2.73, "in_the_bulk": 2.89}, "Sc–Sc": {"here": 3.22, "in_the_bulk": 4.09}}, "roomiest_hole's_distance_to_its_atoms_A": {"here": 2.42, "in_the_bulk": 2.04}}}, "structure": {"repeat_in_the_plane_A": [[13.5538, 0.0, 0.0], [-6.1608, 15.6828, 0.0]], "lower_crystal": {"fills_the_heights_below_A": -0.241, "vectors_A": [[2.4643, 5.2276, 0.0], [-11.0895, 5.2276, 0.0], [-3.6965, -1.4521, 0.9632]], "atoms_A": [["Sc", -0.616, 6.68, -0.963], ["Al", -3.08, 6.244, -2.408], ["Al", -3.08, 7.841, 0.0], ["Al", -1.848, 8.858, -2.408]]}, "atoms_between_A": [["Al", -0.608, 13.072, -0.016], ["Sc", -1.84, 10.459, -0.015], ["Al", -3.08, 7.841, 0.0], ["Sc", 6.777, 0.0, 0.0], ["Sc", 9.233, 5.224, 0.015], ["Al", 8.001, 2.611, 0.016], ["Al", 4.315, 12.349, 0.462], ["Al", 3.079, 9.724, 0.467], ["Al", -0.613, 1.886, 0.477], ["Al", 5.541, 14.958, 0.478], ["Al", 1.849, 7.106, 0.488], ["Al", 0.618, 4.499, 0.489], ["Al", 6.776, 6.385, 0.954], ["Al", -4.313, 11.621, 0.955], ["Sc", 8.008, 8.992, 0.962], ["Sc", -3.061, 14.233, 0.962], ["Sc", 5.551, 3.766, 0.965], ["Al", 4.32, 1.153, 0.967], ["Al", 0.617, 10.876, 1.447], ["Al", 1.842, 13.508, 1.45], ["Al", -1.844, 5.677, 1.45], ["Al", 10.459, 3.045, 1.451], ["Al", 9.236, 0.436, 1.456], ["Al", -0.614, 8.275, 1.469], ["Al", 5.553, 10.162, 1.917], ["Al", -5.536, 15.4, 1.927], ["Sc", 4.31, 7.554, 1.933], ["Sc", 6.768, 12.797, 1.933], ["Sc", 1.847, 2.313, 1.939], ["Al", 3.094, 4.922, 1.977], ["Al", -3.059, 9.451, 2.388], ["Al", 9.247, 6.823, 2.396], ["Al", -1.811, 12.045, 2.398], ["Al", -0.607, 14.689, 2.441], ["Al", 7.989, 4.199, 2.461], ["Al", 6.795, 1.606, 2.476], ["Sc", 3.096, 11.317, 2.845], ["Al", -0.613, 3.503, 2.88], ["Sc", 11.71, 0.879, 2.884], ["Al", 1.838, 8.702, 2.89], ["Sc", 0.613, 6.112, 2.904], ["Al", 4.301, 13.951, 2.906], ["Al", 7.982, 10.618, 3.338], ["Al", -4.312, 13.229, 3.354], ["Al", 4.359, 2.671, 3.361], ["Al", 5.609, 5.385, 3.364], ["Al", 6.78, 7.973, 3.382], ["Al", 3.096, 0.135, 3.405], ["Sc", 10.461, 4.656, 3.821], ["Sc", 1.858, 15.104, 3.875], ["Al", 0.632, 12.465, 3.879], ["Al", 9.219, 2.03, 3.906], ["Al", -1.832, 7.243, 3.913], ["Sc", -0.639, 9.831, 3.936], ["Al", 5.507, 11.775, 4.329], ["Al", 6.771, 14.426, 4.34], ["Al", 1.758, 3.9, 4.344], ["Al", 4.354, 9.148, 4.355], ["Al", 3.044, 6.601, 4.357], ["Al", 0.634, 1.307, 4.37], ["Al", -3.109, 11.081, 4.705], ["Sc", 9.281, 8.468, 4.716], ["Sc", -1.847, 13.6, 4.803], ["Al", 8.048, 5.84, 4.848], ["Al", 5.605, 0.525, 4.893], ["Sc", 6.747, 3.187, 5.108], ["Al", 1.906, 10.306, 5.136], ["Al", 11.738, 2.511, 5.19], ["Al", 3.07, 12.943, 5.28], ["Al", 4.196, 4.388, 5.357], ["Al", 4.285, 15.585, 5.37], ["Al", -0.649, 5.14, 5.388], ["Al", 0.565, 7.656, 5.583], ["Sc", 7.952, 12.275, 5.696], ["Al", 6.781, 9.587, 5.735], ["Sc", 3.14, 1.742, 5.822], ["Sc", 5.565, 6.93, 5.871], ["Al", -4.267, 14.852, 5.884], ["Al", 9.312, 3.546, 6.264], ["Al", 0.645, 13.906, 6.325], ["Al", 10.458, 6.199, 6.335], ["Al", -0.779, 11.306, 6.43], ["Al", 5.415, 13.411, 6.634], ["Al", 8.039, 0.74, 6.651], ["Al", -1.841, 8.656, 6.684], ["Al", 3.16, 8.128, 6.695], ["Sc", 13.021, 0.26, 6.803], ["Sc", 2.073, 5.38, 6.803], ["Sc", 4.276, 10.786, 6.823], ["Al", 0.291, 3.104, 6.829], ["Al", 9.332, 10.238, 6.948], ["Al", -1.599, 15.092, 7.192], ["Al", 8.315, 7.732, 7.203], ["Al", -3.199, 12.814, 7.348], ["Al", 7.404, 5.337, 7.494], ["Al", 1.533, 10.088, 7.592], ["Al", 11.23, 2.26, 7.717], ["Al", 4.985, 4.137, 7.767], ["Al", 6.844, 10.953, 8.06], ["Al", 2.582, 13.47, 8.134], ["Al", 4.356, 15.437, 8.181], ["Al", 2.46, 2.81, 8.243], ["Sc", -1.053, 6.029, 8.356], ["Al", 1.279, 7.566, 8.431], ["Al", 7.813, 13.728, 8.535], ["Al", 10.068, 4.509, 8.642], ["Al", 0.117, 12.422, 8.656], ["Sc", 7.566, 2.919, 8.716], ["Al", 5.016, 1.528, 8.768], ["Al", 6.147, 7.947, 8.785], ["Al", -2.38, 10.767, 8.817], ["Sc", 2.464, 0.03, 8.973], ["Al", 3.846, 6.469, 8.989], ["Al", 8.688, 9.374, 9.248], ["Sc", 5.119, 12.842, 9.423], ["Al", 1.342, 4.926, 9.499], ["Al", 2.685, 11.207, 9.622], ["Al", -1.045, 3.422, 9.645], ["Al", 7.495, 0.249, 9.683], ["Al", -2.389, 8.184, 9.836], ["Sc", 0.064, 9.707, 9.836], ["Al", 9.908, 1.866, 9.908], ["Al", -1.122, 14.562, 9.946], ["Sc", 8.693, 6.655, 10.017], ["Al", 6.258, 5.184, 10.115], ["Al", -3.546, 13.004, 10.117], ["Al", 5.12, 10.068, 10.308], ["Sc", 12.428, 0.596, 10.42], ["Sc", 3.808, 3.747, 10.422], ["Al", 7.589, 11.633, 10.47], ["Al", 1.331, 2.182, 10.597], ["Al", 2.616, 8.578, 10.628], ["Al", 3.765, 14.895, 10.867], ["Al", 0.067, 7.073, 10.884], ["Al", 11.188, 5.554, 10.985], ["Sc", 1.334, 13.391, 11.024], ["Al", 8.717, 4.029, 11.167], ["Al", -1.124, 11.91, 11.188], ["Al", 6.264, 2.512, 11.274], ["Al", 3.807, 1.032, 11.426], ["Sc", -3.544, 10.39, 11.453], ["Sc", 5.066, 7.398, 11.545], ["Al", 7.495, 8.882, 11.56], ["Al", -4.829, 15.216, 11.599], ["Al", 2.581, 5.937, 11.797], ["Al", 6.268, 13.761, 11.83], ["Al", 3.821, 12.241, 11.963], ["Sc", 0.109, 4.422, 12.015], ["Al", 11.207, 2.868, 12.123], ["Al", 1.362, 10.736, 12.154], ["Sc", 8.688, 1.371, 12.323], ["Al", -1.122, 9.22, 12.345], ["Al", 0.083, 15.57, 12.406], ["Al", 9.962, 7.709, 12.471], ["Sc", -2.364, 14.067, 12.592], ["Al", 7.489, 6.223, 12.596], ["Al", 5.039, 4.745, 12.76], ["Al", -4.806, 12.579, 12.819], ["Al", 2.566, 3.217, 12.942], ["Sc", 6.263, 11.081, 12.946], ["Al", 3.815, 9.569, 13.057], ["Al", 0.082, 1.709, 13.064], ["Al", 11.203, 0.229, 13.216], ["Sc", 1.34, 8.075, 13.271], ["Al", 2.561, 14.409, 13.427], ["Al", -1.137, 6.574, 13.446], ["Sc", 9.957, 5.059, 13.576], ["Al", 0.102, 12.915, 13.592], ["Al", 7.488, 3.569, 13.726], ["Al", -2.346, 11.424, 13.784], ["Sc", 5.029, 2.066, 13.88], ["Al", 8.722, 9.898, 13.939], ["Al", 2.561, 0.573, 14.026], ["Al", 6.248, 8.406, 14.054], ["Al", 3.811, 6.922, 14.212], ["Sc", 7.509, 14.748, 14.217], ["Al", 5.037, 13.262, 14.381], ["Al", 1.358, 5.417, 14.396], ["Al", -1.126, 3.907, 14.542], ["Sc", 2.583, 11.752, 14.542], ["Al", 9.963, 2.4, 14.692], ["Al", 0.119, 10.254, 14.726], ["Al", 7.481, 0.9, 14.87], ["Sc", -2.358, 8.754, 14.901], ["Al", -1.126, 15.09, 15.017], ["Al", 8.725, 7.242, 15.023], ["Sc", 6.262, 5.748, 15.182], ["Al", -3.585, 13.595, 15.205], ["Al", 3.808, 4.248, 15.352], ["Al", 7.497, 12.088, 15.373], ["Sc", 1.344, 2.751, 15.506], ["Al", 5.034, 10.589, 15.518], ["Al", 12.427, 1.239, 15.642], ["Al", 2.587, 9.088, 15.673], ["Sc", 3.799, 15.426, 15.82], ["Al", 0.115, 7.589, 15.846], ["Al", 1.339, 13.927, 15.996], ["Al", -2.358, 6.085, 15.996]], "upper_crystal": {"fills_the_heights_above_A": 16.076, "vectors_A": [[-13.5538, 0.0, 0.0], [6.1608, -15.6828, 0.0], [-4.9287, -3.001, 0.3211]], "atoms_A": [["Sc", 9.964, -0.255, 15.835], ["Al", 7.5, -1.756, 15.996], ["Al", 7.5, 0.906, 14.872], ["Al", 8.732, -1.272, 13.427]]}}, "run_times": ["search for the boundary's low forms, on the learned potentials NEP89, PET-MAD-XS and PET-MAD, 5 runs: 9,210 to 9,370 s each on 32 vCPUs (AMD EPYC).", "anneals by molecular dynamics, and relaxations with a learned potential, and not DFT (388 atoms): 938 s on one shared H100.", "r²SCAN relaxation of a form of the boundary, in our DFT code, 18 runs (388 atoms): 302 to 1,037 s each on 16 vCPUs (AMD EPYC 9755, AMD EPYC 9R45, Intel Xeon, Intel Xeon 6975P-C).", "r²SCAN relaxation of the guest in the perfect crystal, in our DFT code (144 atoms): 10 s on one H100.", "r²SCAN single point of the perfect supercell, in our DFT code, 2 runs (144 atoms): 7 to 33 s each on one H100.", "r²SCAN single point of the guest in the perfect crystal, in our DFT code (144 atoms): 40 s on one H100.", "PBEsol relaxation of the bulk, in our DFT code (4 atoms): 6 s on 16 vCPUs (AMD EPYC).", "PBEsol single point of the guest in the perfect crystal, in our DFT code (144 atoms): 26 s on one H100.", "PBEsol single point of the perfect supercell, in our DFT code (144 atoms): 20 s on one H100.", "RPBE relaxation of the bulk, in our DFT code (4 atoms): 6 s on 16 vCPUs (AMD EPYC).", "RPBE single point of the guest in the perfect crystal, in our DFT code (144 atoms): 29 s on one H100.", "RPBE single point of the perfect supercell, in our DFT code (144 atoms): 21 s on one H100.", "r²SCAN single point of the bicrystal with its guests, in our DFT code (388 atoms): 2,077 s on 32 vCPUs (Intel Xeon).", "r²SCAN single points of the grains' perfect crystals, in our DFT code (4 atoms): 12 s on one H200.", "PBEsol single point of the bicrystal with its guests, in our DFT code (388 atoms): 735 s on 32 vCPUs (Intel Xeon).", "PBEsol single points of the grains' perfect crystals, in our DFT code (4 atoms): 10 s on one H200.", "RPBE single point of the bicrystal with its guests, in our DFT code (388 atoms): 609 s on 32 vCPUs (AMD EPYC 9755).", "RPBE single points of the grains' perfect crystals, in our DFT code (4 atoms): 11 s on one H200.", "r²SCAN single point of the bicrystal, in our DFT code (388 atoms): 55 s on one H100.", "PBEsol single point of the bicrystal, in our DFT code (388 atoms): 31 s on one H100.", "RPBE single point of the bicrystal, in our DFT code (388 atoms): 32 s on one H200.", "r²SCAN transmission in our DFT code, 2 runs (570 atoms): 378 to 410 s each on one H100.", "PBEsol transmission in our DFT code, 2 runs (570 atoms): 236 to 289 s each on one H100.", "LAK transmission in our DFT code, 2 runs (570 atoms): 1,071 to 1,110 s each on one H100."]}